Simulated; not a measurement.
{"formula": "CsCoVF6", "space_group": "P-1", "property": "refractive index and optical absorption", "method": {"name": "r²SCAN+U by independent particles, moved to HSE06's gap, without excitons, local fields, phonons or spin–orbit coupling", "program": "dft", "known_error": "We have no test on magnets, and in our tests on 54 other crystals with direct gaps over 1.2 eV, it missed the refractive index measured below the gap by 3% on average."}, "notes": ["In a magnet one shift for all transitions is crude, and those within an ion's own shell, which colour many such crystals, are missing.", "The onsets share the error of HSE06's gap. In our tests on 44 magnetic insulators of 3d metals, HSE06 missed the measured gap, mostly an edge of absorption, by 0.7 eV on average, and was usually too wide.", "The remaining notes are on the crystal's structure and ground state.", "The crystal's structure is within 0.1 Å of space group C2/m.", "In our tests on five chlorides and bromides, the gap in r²SCAN with a U was up to 1.5 eV too narrow. We have tested no fluoride, whose gap may be several eV too narrow.", "r²SCAN+U can choose the wrong magnetic order, or give one to a crystal that really has none.", "With a U, an order of the d orbitals can distort a crystal far more than it really does."], "caution": "Some of these results are doubtful; see the notes after them.", "structure": {"cell": {"a": 7.337, "b": 7.37, "c": 7.373, "alpha": 61, "beta": 60.37, "gamma": 60.49}, "sites": [["Cs", "2i", 0.3744, 0.371, 0.375], ["Co", "1a", 0, 0, 0], ["Co", "1d", 0.5, 0, 0], ["V", "1b", 0, 0, 0.5], ["V", "1c", 0, 0.5, 0], ["F", "2i", 0.0547, 0.0832, 0.6724], ["F", "2i", 0.0586, 0.6714, 0.081], ["F", "2i", 0.0748, 0.6851, 0.6849], ["F", "2i", 0.3089, 0.3266, 0.9324], ["F", "2i", 0.3094, 0.9348, 0.3275], ["F", "2i", 0.3239, 0.9278, 0.9229]], "relaxed_in": "r²SCAN+U (U = 2.3 eV on Co and 1 eV on V)", "starting_structure": "a calculated one from the Alexandria database"}, "values": {"refractive_index_at_long_wavelengths": 1.51, "electronic_permittivity": 2.29, "refractive_index_at_589_nm": 1.52, "refractive_index_at_589_nm_by_polarisation": {"at 59° from c": 1.5, "at 43° from c": 1.53, "at 3° from a": 1.54}, "birefringence_at_long_wavelengths": 0.032, "birefringence_at_589_nm": 0.034, "abbe_number": 62, "onset_of_direct_absorption_at_1_per_μm_eV": 4.16, "onset_above_band_gap_eV": 0.58, "onset_of_direct_absorption_at_10_per_μm_eV": 7.02, "direct_absorption_at_589_nm_per_μm": 0, "efficiency_of_an_ideal_solar_cell_0.5_μm_thick_by_direct_absorption_percent": 0.1}, "ground_state": {"method": "r²SCAN+U", "program": "dft", "energy_above_hull_meV_per_atom": 0, "magnetic_order": "ferrimagnetic", "kind_of_order_is_decided_in_this_method": false}, "notes_on_the_results": {"notes": ["Every transition is moved up by 1.71 eV, which makes the least direct gap 3.62 eV, as in HSE06. The band gap in HSE06 is 3.58 eV, and without a phonon or the flip of a spin nothing is absorbed between the two.", "The transition across r²SCAN+U's least direct gap, at Γ, is forbidden or nearly so: its Kane energy 2|p|²/m is under 0.01 eV. No transition at that point up to 3.0 eV higher has a mean Kane energy of 1 eV.", "Direct absorption that is under 1 per μm, but can still matter in a thick piece, begins at the least direct gap of 3.62 eV.", "Some polarisation reaches 1 per μm at 4.14 eV, but from 4.33 to 4.95 eV none does, and only at 5.16 eV do they all. The first polarisation lies at 40° from a and the last at 40° from c, 70° apart. In between, the strongest absorption falls back to 0.00 per μm, at 4.63 eV.", "Up to 11 eV, the mean ε₂, smoothed by 0.1 eV, has peaks of 0.32 at 6.4 eV, 0.62 at 7.9 eV and 2.0 at 10.5 eV.", "A weaker band lies below the main absorption, and the onset at 1 per μm may be either's.", "The remaining notes are on the crystal's structure and ground state.", "The crystal's relaxation began in space group Imma with 18 atoms in the primitive cell, and didn't keep that symmetry.", "The magnetic order is undecided, since the lowest states are too close to rank with confidence. Its opposed Co and V moments are equal, as in an antiferromagnet, and it counts as ferrimagnetic only because no symmetry relates their sites."]}, "run_times": {"this_property": ["HSE06 single point with band energies (18 atoms, 3×3×3 k-mesh, bands at 7 k-points, spin-polarised): 2.2 min on 16 vCPUs (Intel Xeon).", "r²SCAN+U single point with independent-particle optics (18 atoms, 180 k-points, 160 bands, k·p interpolation between the k-points, spin-polarised): 2.5 min on 16 vCPUs (Intel Xeon).", "r²SCAN+U single point with independent-particle optics (18 atoms, 180 k-points, 1 k-point for the optics, 47 empty bands, spin-polarised): 1.8 min on 16 vCPUs (AMD EPYC).", "Together these used 1.7 vCPU-hours."]}}